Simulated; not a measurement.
{"formula": "Al4SbAs3", "space_group": "P-43m", "property": "point defect", "of": {"defect": "interstitial Sb"}, "method": {"name": "r²SCAN+rVV10 supercell at one k-point, searched from several starting structures in PBEsol, corrected for its size, and set against HSE06's band edges", "program": "VASP 6.6.1, with our DFT code for the band edges and the permittivity, and pydefect 0.10.1 for the correction", "known_error": "This sort of defect wasn't checked systematically, but donors' levels deeper than 0.1 eV were 0.4 eV from measured ones on average, and anion vacancies' 0.6 eV; formation energies were 0.5 eV off for Schottky and Frenkel pairs, nearly all in halides, and a like calculation of neutral oxygen vacancies was 0.8 eV off."}, "notes": ["Charges from +3 to −3 were calculated, in a supercell of 48 atoms whose images lie 10.0 Å apart. There, at one mean-value k-point, away from Γ, VASP relaxed 34 defect structures with PBEsol, and then, with r²SCAN+rVV10, the best at each charge that the defect held. A relaxation stops, often at its first step in the second functional, once it is predicted to gain under 4 meV more in the first or 8 meV in the second, and that gain is counted. One that runs out of steps may have up to 50 meV left. The size correction (after Kumagai and Oba) uses a static permittivity of 10.7.", "The remaining notes are on the crystal's structure and ground state.", "Without spin–orbit coupling, a narrow gap in r²SCAN+rVV10 of a compound of Sb, Te, Hg or Tl can be too wide as well as too narrow.", "With spin–orbit coupling a gap in r²SCAN+rVV10 is usually too narrow, so it needn't be nearer the real one than the gap without."], "caution": "Some of these results are doubtful; see the notes after them.", "structure": {"cell": {"a": 5.79}, "sites": [["Al", "4e", 0.2591, 0.2591, 0.2591], ["Sb", "1a", 0, 0, 0], ["As", "3c", 0, 0.5, 0.5]], "relaxed_in": "r²SCAN+rVV10", "starting_structure": "an ordered model of a disordered alloy, made by putting other elements into a structure from the Materials Project or the Crystallography Open Database and relaxing it with the learned potential PET-OMat"}, "values": {"host_band_gap_eV": 1.36, "stable_charges": [3, 1, -1], "further_charges_may_be_stable": true, "transition_levels": [{"charges": "+3/+1", "above_valence_band_eV": 0.2, "below_conduction_band_eV": 1.16}, {"charges": "+1/-1", "above_valence_band_eV": 1.06, "below_conduction_band_eV": 0.3}], "formation_energy_with_fermi_level_at_valence_band_top_eV": {"+3": 2.66, "+2": 2.92, "+1": 3.06, "0": 4.19, "-1": 5.18, "-2": 7.44}, "formation_energy_with_fermi_level_in_mid_gap_eV": 3.74, "growth_for_these_energies": {"favours_the_defect": "most", "chemical_potentials_from_elements_at_0_K_eV": {"Sb": 0.0}, "in_equilibrium_with": ["the phases into which the crystal would decompose, in its place", "elemental Sb"]}, "opposite_growth": {"chemical_potentials_from_elements_at_0_K_eV": {"Sb": -0.47}, "in_equilibrium_with": ["the phases into which the crystal would decompose, in its place", "elemental Al", "solid AlAs from the Materials Project"], "adds_to_formation_energy_eV": 0.48}, "capture_of_a_carrier": {"charge_before": -1, "captures": "hole", "zero_phonon_line_eV": 0.99, "relaxation_energy_eV": 0.29, "mean_phonon_energy_meV": 27, "huang_rhys_factor": 10.9, "classical_barrier_to_nonradiative_capture_eV": 0.43, "emission_peak_if_radiative_eV": 0.71, "emission_width_at_300_K_eV": 0.3}}, "ground_state": {"method": "r²SCAN+rVV10", "program": "our DFT code", "energy_above_hull_meV_per_atom": 30, "magnetic_order": "none"}, "repeats": [{"of": "the study of a defect", "report": ["With r²SCAN+rVV10, our DFT code recomputed the charge states that are stable or nearly so, on VASP's structures, with its own PAW files and elemental energies. The conditions of growth, the permittivity and HSE06's shift of the band edges weren't recomputed. Our DFT code's orbitals weren't examined, so VASP's runs decide which states count, and which of them move with a band edge. VASP's values are in brackets. Counting from the valence-band top, it has (+3/+1) at 0.19 eV (0.20 eV); (+1/−1) at 1.07 eV (1.06 eV). The defect's formation energy in mid-gap is 3.71 eV (3.74 eV), and its cost there from its element is 3.71 eV (3.74 eV), and its emission peaks at 0.72 eV (0.71 eV). The band is 0.31 eV wide (0.30 eV) at 300 K, but that keeps the phonons' energy from VASP's forces. The light is that of the transition that was picked from VASP's levels, and its relaxation is 0.30 eV (0.29 eV)."], "run_times": {"this_calculation": ["Our DFT code, r²SCAN+rVV10 single point, 7 runs (1 k-point): from 19 s (48 atoms) to 44 s (49 atoms, spin-polarised) on 4 vCPUs (AMD EPYC), summing to 3.3 min.", "pydefect, finite-size charge corrections, 5 runs: 2 s each on 4 vCPUs (Intel Xeon), summing to 10 s.", "Our DFT code, r²SCAN+rVV10 single point with band energies, 2 runs (8 atoms, 5×5×5 k-mesh): 7 s (bands at 4 k-points) and 10 s (bands at 26 k-points) on 4 vCPUs (AMD EPYC).", "Together these used 15 vCPU-minutes."]}}], "notes_on_the_results": {"notes": ["Aligned by the mean electrostatic potential, HSE06's valence-band top lies 0.23 eV below r²SCAN+rVV10's, and its conduction-band bottom 0.08 eV above r²SCAN+rVV10's, whose gap is 1.05 eV with the supercell's settings. These values leave out spin–orbit coupling, which narrows the ground state's gap by 0.14 eV. Unless it is said below, a deep level stays put while those edges move, so its depth changes by that edge's shift.", "The level (+3/+1) takes more than one electron at once, but there the charge +2 lies 0.05 eV higher, so near that a negative U isn't shown. The level (+1/−1) takes more than one electron at once, but there the charge 0 lies 0.06 eV higher, so near that a negative U isn't shown.", "At a charge of −1, it has 1 As at 2.57 Å and 3 Al at 2.60 to 2.71 Å, and one As atom has moved 2.1 Å away from it. At a charge of +1, it has 2 Al at 2.51 to 2.88 Å, 1 As at 2.55 Å and 1 Sb at 2.88 Å, and one Al atom has moved 1.1 Å away from it. At a charge of +3, it has 4 Al at 2.81 Å, 4 As at 2.89 to 2.94 Å and 2 Sb at 3.01 Å.", "These energies put the crystal 30 meV per atom above its competing phases of other formulas, so it is taken as level with them, which narrows the chemical potentials' range or fixes them.", "At a charge of −1 the defect can capture a hole from the valence-band top, which frees 0.99 eV. The atoms then move, by 3.0 amu^½ Å in mass-weighted distance, and give 0.29 eV to phonons, so the emission peaks at 0.71 eV. Of that relaxation, 0.03 eV is the correction for the cell's size, mostly for the ions' polarisation beyond it. The motion and its forces are only those within the cell. By the forces that set off that motion, the phonons' mean energy is 27 meV, and so the Huang–Rhys factor is 11. That makes the band 0.21 eV wide at half its height in the cold, and 0.30 eV at 300 K. The two states' parabolas cross 0.43 eV up, which is the classical barrier to capture without light. Any error in HSE06's gap passes into these energies. This capture is at the level (0/−1), 0.99 eV above the valence-band top and 0.36 eV below the conduction-band bottom. That isn't among the levels above, since the state at a charge of 0 misses being stable by 0.06 eV where it comes nearest. In that state, with one unpaired electron and 51% of the atoms' spin on one As, it has 1 As at 2.57 Å and 3 Al at 2.60 to 2.69 Å, and one As atom has moved 2.1 Å away from it. Stiff modes rule the phonons' mean energy, so the Huang–Rhys factor is a lower bound. In our tests in GaN, this method's emission peaks were 0.15 to 0.9 eV too low.", "That near the valence-band top, and at so high a charge, (+3/+1) may not lie in the gap at all, given the error of the correction for the cell's size.", "With the Fermi level at the valence-band top, the formation energy is 9.89 eV at a charge of −3. By these runs that charge is never stable, and in a larger cell the defect may not keep it.", "At a charge of −2, where it isn't stable, the last carriers may be the band's own, which only so small a cell holds near the defect. The size correction reaches 2.2 eV, so the energy at a charge of +3 is less sure. The level (+3/+1) lies inside r²SCAN's own valence band, and would leave the gap if it moved with that edge to HSE06's. Each charge's spin was chosen in PBEsol, at a k-point that splits degenerate levels, so a higher one may be the true one. Only its likeliest places were calculated, so a lower one may have been missed. At a charge of −1 it has pushed one As so far that it may have taken that atom's site, and left that atom as the interstitial. The two may then cost less apart. Only the nearest neighbours are listed, so longer bonds may be left out."]}, "run_times": {"this_property": ["Our DFT code, r²SCAN single point, 2 runs (8 atoms): 7 s (54 k-points) and 8 s (256 k-points) on 4 vCPUs (AMD EPYC).", "Our DFT code, r²SCAN single point with band energies, 3 runs (8 atoms): from 5 s (54 k-points, bands at 2 k-points) to 8 s (54 k-points, bands at 19 k-points) on 4 vCPUs (AMD EPYC), summing to 19 s.", "Our DFT code, HSE06 single point with band energies (8 atoms, 5×5×5 k-mesh, bands at 1 k-point): 29 s on 16 vCPUs (AMD EPYC).", "Our DFT code, r²SCAN DFPT Γ-point phonons, permittivity and Born charges with their ground state (8 atoms, 108 k-points, 500-point k-mesh for the density and further k-points of its own for the field's response): 20 s on 16 vCPUs (AMD EPYC).", "pydefect, finite-size charge corrections, 40 runs: 2 to 4 s each on 4 vCPUs, summing to 87 s.", "Its runs, timed or not, include those on the perfect crystal, and any on an element, but not those behind its hull of competing phases."]}}